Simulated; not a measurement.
{"film": "amorphous In–Ga–Zn oxide (In:Ga:Zn = 2:3:1)", "defect": "one H in an oxygen vacancy", "method": "Plane-wave PAW DFT in VASP 6.6.1, with the potentials In_d, Ga_d_GW, Zn, O and H, at 450 eV, in a periodic amorphous cell of about 72 metal atoms, made self-consistent at the one k-point (¼, ¼, ¼). Each run begins with a rough one in PBEsol, which in a charged cell gives a BRMIX warning, as it starts from neutral atoms. Every run is a single point at a structure that r²SCAN relaxed in our DFT code, in a cell that a learned potential had quenched. A defect's structure is a minimum from a search about one site. It needn't be the lowest there, nor its charge the stable one. The cell has one defect for about 100 O, and a uniform background cancels any charge. Its O are matched to the perfect film's by the least movement, which also names any vacant site, and a distance from the defect is from the nearest of that site and its H. r²SCAN and LAK are meta-GGAs, and HSE06 is a screened hybrid. A shift is a core electron's binding energy, as XPS sees it, less its element's mean in the perfect cell. An initial-state shift has no hole, and is that of the depth of r²SCAN's 1s level, for the metals too. A shift with the hole comes from the cost in total energy of taking an electron from one atom's O 1s, In 3d, Ga 2p or Zn 2p shell and out of the cell, while the valence electrons relax, without spin, and the atoms and the other core electrons are held. That cost less the 1s level's depth is set against its mean over eight O, or two atoms of that metal, drawn at random from the perfect cell, and the difference is added to the initial-state shift. A defect's cell is aligned with the perfect one on the levels of the half of the atoms that lie furthest from the defect. The atoms described are any hydroxyl's O, the nearest metal to any H on metal and, where electrons are trapped, the nearby metal or pair of metals whose spheres gain most s electrons in r²SCAN. Beside an H, those must also match the metals that hold the electrons in our DFT code. If that leaves no O or no metal, the most changed one is added, which is that within 4 Å whose 1s level the defect moves most, up or down. In, Ga and Zn count as bonded to O within 2.65, 2.35 and 2.5 Å, and to H within 2.45, 2.2 and 2.25, and H to O within 1.3.", "film's_making": "The film is modelled by 8 cubic, periodic and stoichiometric cells of 174 atoms, with no surface and no hydrogen of their own. A learned potential cooled each from a melt, at 10 K/ps from 1,900 to 700 K, at no pressure. r²SCAN relaxed the cells to zero pressure, though a cube keeps a shear stress of about 1 GPa, and aged them: it put a vacancy (neutral, and +2) or a proton at each O, or a hydride beside each metal atom, relaxed, undid that and relaxed again, and kept any form that was over 0.04 eV lower with no O–O or metal–metal bond. A wider search can still find lower ones. A sputtered or ALD film isn't made so, and its structure may differ.", "known_errors": "An initial-state shift can have the wrong sign beside a defect: in our first 450 or so defects, r²SCAN's hole added 0.4 to 1.0 eV at a hydroxyl, and took 0.3 to 1.0 eV from a metal with trapped electrons, 0.2 ± 0.1 from a hydride's metal and 0.1 ± 0.2 from an O beside a vacancy. Beside a charged defect that was alone, with no free carriers, the shifts would be roughly 0.2 eV higher for each positive charge and lower for each negative one, which can be 100% of them, and that isn't added. The few drawn atoms leave the zero of the shifts with a hole unsure by about 0.04 eV, or 8% of a shift of 0.5 eV. In five defects' cells, a cutoff of 600 eV or four k-points moved r²SCAN's shifts by at most 0.01 eV, or 2% of their mean size. Between gases, such shifts were within about 5% of those of PySCF with all electrons, though each metal had only two or three gases. No larger cell was tried, and no second code has repeated a film.", "lab_check": "Against hydroxyls' measured O 1s shifts in eight crystalline hydroxides and oxyhydroxides, r²SCAN's were 14% (0.16 eV) off on average, mostly too small, which passes our bar of 25%. LAK's and HSE06's were 12% off. In amorphous InGaZnO₄, ZnGa₂O₄ and ZnAl₂O₄, seven separations of O 1s from a metal's line, less the same in that metal's own oxide, were 92% (0.23 eV) off in r²SCAN, which misses that bar, though the sources themselves scatter by 0.1 to 0.3 eV. The shifts of metal–metal bonds in GaSe and InSe had the right sign and were 33% too small, but are too few for a test. No shift at a vacancy or a hydride was checked.", "series": "XPS shifts: single H atoms in oxygen vacancies in amorphous In–Ga–Zn oxide (In:Ga:Zn = 2:3:1)", "cell": {"name": "cell 3, site 137", "atoms_with_no_defect": "In24 Ga36 Zn12 O102", "side_Å": 12.95, "film's_density_g/cm³": 5.81}, "charge": "−1", "hydrogen_is": "H on metal", "metals_about_the_vacant_site_in_the_perfect_film": "InGaZn2", "atoms_within_4_Å_of_the_defect_or_described_below,_by_their_numbers_in_this_cell,_xyz_in_Å": "the vacant site: 0.02 -0.34 0.09; H 173: 0.00 0.00 0.00; Zn 65: 1.39 0.88 0.00; Zn 69: -1.19 1.05 0.47; Ga 36: -0.01 -2.00 1.44; O 170: -0.88 -2.32 -0.15; In 14: -0.60 -1.51 -1.97; O 123: -2.29 -0.13 1.57; O 122: 1.72 -2.33 1.08; O 117: 0.97 2.74 -0.27; O 109: 0.27 -0.93 3.03; O 97: -1.98 1.99 -1.08; O 113: 2.95 0.12 -0.61; O 128: 1.53 1.46 2.20; O 164: -0.70 0.13 -3.14; O 132: 1.51 -2.02 -2.25; O 95: -1.28 2.67 1.47; In 21: -2.86 -2.01 0.54; O 152: -2.94 -0.94 -1.43; O 104: -1.66 -2.59 2.25; Ga 30: -3.43 0.89 -1.34; In 11: 3.69 -1.30 0.87; In 8: 0.71 3.48 1.66; O 167: 2.16 0.90 -3.19; Ga 55: 3.39 0.98 2.28", "about_this_form": ["Its H is bonded as at charge +1, and metals nearby trap the two further electrons. Except in Ga-rich films with no In, such forms nearly always lie over their site's form at +1 in HSE06, even with the Fermi level at the conduction edge."], "atoms": [{"line": "O 1s of atom 132", "is": "the most changed O within 4 Å", "neighbours_(and_how_many_O_each_metal_has)": "Ga at 1.82 Å (4 O), Ga at 1.86 Å (4 O), In at 2.19 Å (5 O)", "from_the_defect_Å": 3.24, "in_the_perfect_film": "Ga at 1.86 Å (4 O), Ga at 1.92 Å (4 O), In at 2.44 Å (6 O), In at 2.62 Å (5 O)", "moved_from_there_Å": 0.41, "initial-state_shift_in_r²SCAN_eV": 0.08, "of_which_the_change_from_the_perfect_film_eV": -0.69, "shift_with_the_hole_eV": {"r²SCAN": 0.24, "LAK": 0.25, "HSE06": 0.26}}, {"line": "Zn 2p of atom 65", "is": "the nearest metal to an H on metal", "neighbours": "O at 1.85, 1.93 and 2.28 Å; H at 1.64 Å; nearest metal Zn at 2.63 Å", "from_the_defect_Å": 1.64, "in_the_perfect_film": "O at 1.86, 1.95, 1.98 and 2.08 Å; nearest metal Zn at 2.85 Å", "moved_from_there_Å": 0.39, "initial-state_shift_in_r²SCAN_eV": 0.85, "of_which_the_change_from_the_perfect_film_eV": 0.86, "shift_with_the_hole_eV": {"r²SCAN": 0.31, "LAK": 0.23, "HSE06": 0.27}}, {"line": "Ga 2p of atom 55", "is": "a metal with a share of the trapped electrons", "neighbours": "O at 1.86, 1.90 and 1.93 Å; nearest metal In at 2.69 Å", "from_the_defect_Å": 4.2, "in_the_perfect_film": "O at 1.80, 1.84, 1.90 and 1.92 Å; nearest metal Ga at 3.04 Å", "moved_from_there_Å": 1.62, "s_electrons_gained_in_r²SCAN": 0.11, "initial-state_shift_in_r²SCAN_eV": -0.07, "of_which_the_change_from_the_perfect_film_eV": -0.44, "shift_with_the_hole_eV": {"r²SCAN": -0.61, "LAK": -0.63, "HSE06": -0.63}}, {"line": "In 3d of atom 11", "is": "a metal with a share of the trapped electrons", "neighbours": "O at 2.18, 2.19, 2.23 and 2.24 Å; nearest metal Ga at 2.69 Å", "from_the_defect_Å": 3.87, "in_the_perfect_film": "O at 2.06, 2.10, 2.13, 2.13 and 2.62 Å; nearest metal In at 3.20 Å", "moved_from_there_Å": 1.08, "s_electrons_gained_in_r²SCAN": 0.08, "initial-state_shift_in_r²SCAN_eV": -0.15, "of_which_the_change_from_the_perfect_film_eV": -0.52, "shift_with_the_hole_eV": {"r²SCAN": -0.62, "LAK": -0.66, "HSE06": -0.67}}], "other_atoms_within_4_Å": {"columns": "the atom (and its neighbours), its distance from the defect in Å, its initial-state shift in r²SCAN, and the change in that from the perfect film, in eV", "rows": ["Zn 69 (3 O and 1 H, was 4 O) 1.66 0.62 0.76", "Ga 36 (4 O, was 5 O) 2.14 0.41 0.19", "O 170 (In2Ga, was In2Ga2) 2.18 -0.04 -0.34", "In 14 (5 O, was 6 O) 2.45 0.18 -0.29", "O 123 (In3Zn) 2.75 -0.04 0.13", "O 122 (In2Ga) 2.79 -0.51 -0.13", "O 117 (InGaZn) 2.92 -0.07 -0.03", "O 109 (InGa3) 3.00 0.43 -0.08", "O 97 (In2GaZn, was InGaZn) 3.01 -0.29 0.03", "O 113 (InZn2) 3.02 -0.75 -0.44", "O 128 (InGa2Zn) 3.05 0.44 -0.23", "O 164 (In2Ga) 3.22 -0.04 0.10", "O 95 (In2Zn2) 3.31 -0.33 0.02", "In 21 (6 O) 3.36 -0.27 -0.38", "O 152 (In2Ga2) 3.38 0.58 -0.24", "O 104 (In2Ga2) 3.54 -0.03 -0.06", "Ga 30 (4 O, was 5 O) 3.79 -0.10 -0.13", "In 8 (6 O) 3.92 -0.20 -0.13", "O 167 (InGa2) 3.96 -0.21 -0.27"]}, "initial-state_shifts_in_r²SCAN_of_the_cell's_101_O": {"mean_change_from_the_perfect_film_of_the_14_within_4_Å_eV": -0.16, "greatest_eV": {"here": 0.77, "at_the_same_sites_in_the_perfect_film": 0.82}, "number_over_+0.8_eV": {"here": 0, "at_the_same_sites_in_the_perfect_film": 3}}, "rough_addition_to_the_shifts_beside_the_defect_if_it_were_alone,_with_no_background_or_free_carriers,_as_a_point_charge_in_the_film's_calculated_static_permittivity_eV": -0.21, "mean_seconds_for_one_hole_on_16_vCPUs,_with_the_last_two_starting_from_r²SCAN's_orbitals": {"the start in PBEsol": 252, "r²SCAN": 394, "LAK": 543, "HSE06": 2900}, "run_times": ["r²SCAN ground state, with core levels and field gradients, in VASP, 2 runs (174 atoms): 749 to 784 s each on 16 vCPUs (AMD EPYC, Intel Xeon).", "single points with a core hole in r²SCAN, then LAK, then HSE06, in VASP, 4 runs (174 atoms): 3,100 to 5,124 s each on 16 vCPUs (AMD EPYC, Intel Xeon).", "LAK ground state, with core levels and field gradients, in VASP (174 atoms): 924 s on 16 vCPUs (Intel Xeon).", "HSE06 ground state, with core levels and field gradients, in VASP (174 atoms): 3,464 s on 16 vCPUs (AMD EPYC)."]}